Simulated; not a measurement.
{"formula": "Cd8Te7Se", "space_group": "F-43m", "property": "electric field gradients and quadrupole couplings", "method": {"name": "r²SCAN+rVV10", "program": "dft", "known_error": "In our tests on 74 crystals, 83 quadrupole couplings of various elements lay typically 10% from the measured ones, and within 25% four times in five, though small ones can be far off."}, "notes": ["The gradients are for atoms at rest. Vzz is the tensor's principal value of largest size. A site's number counts its element's sites in the structure's order.", "Spin–orbit coupling is left out, which can move the gradients at and beside Te. In our tests it moved some heavy elements' by next to nothing, and Bi's in Bi₂Se₃ by over half.", "The remaining notes are on the crystal's structure and ground state.", "Without spin–orbit coupling, a narrow gap in r²SCAN+rVV10 of a compound of Sb, Te, Hg or Tl can be too wide as well as too narrow.", "With spin–orbit coupling a gap in r²SCAN+rVV10 is usually too narrow, so it needn't be nearer the real one than the gap without."], "caution": "The crystal's structure or ground state is in some doubt; see the notes after the results.", "values": {"sites": {"Cd1": {"Vzz_1e21_V_per_m2": 0.143, "asymmetry": 0.0, "Vzz_axis": "along ⟨111⟩ (towards a neighbouring Te)"}, "Cd2": {"Vzz_1e21_V_per_m2": -0.57, "asymmetry": 0.0, "Vzz_axis": "along ⟨111⟩ (towards a neighbouring Se)"}, "Te1": {"Vzz_1e21_V_per_m2": 0.0}, "Te2": {"Vzz_1e21_V_per_m2": 4.28, "asymmetry": 0.4}, "Se": {"Vzz_1e21_V_per_m2": 0.0}}}, "structure": {"cell": {"a": 12.931}, "sites": [["Cd", "16e", 0.1254, 0.1254, 0.1254], ["Cd", "16e", 0.6201, 0.6201, 0.6201], ["Te", "4a", 0, 0, 0], ["Te", "24g", 0.5011, 0.25, 0.25], ["Se", "4b", 0.5, 0.5, 0.5]], "relaxed_in": "r²SCAN+rVV10", "starting_structure": "an ordered model of a disordered alloy, made by putting other elements into a structure from the Materials Project or the Crystallography Open Database and relaxing it with the learned potential PET-OMat"}, "ground_state": {"method": "r²SCAN+rVV10", "program": "dft", "energy_above_hull_meV_per_atom": 7, "magnetic_order": "none"}, "notes_on_the_results": {"notes": ["The remaining notes are on the crystal's structure and ground state.", "The ground state's band edges weren't searched for again with spin–orbit coupling, so its gap with that may be too wide."]}, "run_times": {"this_property": ["r²SCAN+rVV10 single point with electric field gradients (16 atoms, 4×4×4 k-mesh): 51 s on 4 vCPUs (Intel Xeon)."]}}